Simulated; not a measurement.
{"formula": "KSn(C2O4)F", "space_group": "P2_1/c", "property": "surface energy and band edges", "of": {"face": "(1 0 1)", "termination": "F (out of OF), with K at 0.38 Å, O (out of OF) at 0.53 Å and 3 O at 0.83 Å beneath it as cut"}, "method": {"name": "r²SCAN+rVV10 on a slab", "program": "dft"}, "notes": ["The cut isn't flat, but goes round some atoms.", "The slab is bare and stoichiometric. A learned potential (PET-OMat) chose its cut and starting positions, from which r²SCAN+rVV10 relaxed it.", "The values leave out spin–orbit coupling.", "The remaining notes are on the crystal's structure and ground state.", "The gap in r²SCAN+rVV10 is typically 20 to 30% too narrow, by our tests."], "caution": "Some of these results are doubtful; see the notes after them.", "structure": {"cell": {"a": 7.683, "b": 9.52, "c": 7.6, "beta": 112.05}, "sites": [["K", "4e", 0.1159, 0.3218, 0.416], ["Sn", "4e", 0.3512, 0.6839, 0.4534], ["C", "4e", 0.256, 0.517, 0.0513], ["C", "4e", 0.2929, 0.502, 0.8649], ["O", "4e", 0.2307, 0.0873, 0.6334], ["O", "4e", 0.2572, 0.6448, 0.1071], ["O", "4e", 0.3248, 0.1139, 0.3125], ["O", "4e", 0.2877, 0.6188, 0.7782], ["F", "4e", 0.0764, 0.627, 0.3664]], "relaxed_in": "r²SCAN+rVV10", "starting_structure": "a measured one from the Crystallography Open Database", "slab": {"atoms": 108, "thickness_A": 12.8, "surface_cell": {"a": 9.52, "b": 12.67, "gamma": 90.0}}}, "values": {"surface_energy_J_per_m2": null, "ionisation_energy_eV": null, "electron_affinity_eV": null}, "ground_state": {"method": "r²SCAN+rVV10", "program": "dft", "energy_above_hull_meV_per_atom": 126, "magnetic_order": "none"}, "notes_on_the_results": {"notes": ["More than 3.5 Å below the face, neighbouring atoms move 0.5 Å against each other as the slab relaxes, so it may no longer be a piece of this crystal. So its figures are unreliable, and none is given as a value.", "The cut breaks 6.6 K–O (2.75 to 2.95 Å), 5.0 K–F (2.64 to 2.80 Å) and 1.7 Sn–O (2.48 Å) bonds per nm², besides 1.7 Sn–O (2.76 Å) contacts, for the two new faces together.", "The remaining notes are on the crystal's structure and ground state.", "Its volume ends 7% smaller than in the measured structure from which it began. The calculation leaves out thermal and zero-point expansion."], "on_the_method": {"known_error": "None applies, since it gives no value."}}, "run_times": {"this_property": ["The learned potential PET-OMat, first guess at the structure, which DFT may not use (36 atoms): 12 s on 4 vCPUs (Intel Xeon).", "The learned potential PET-OMat, screening and relaxations of candidate slabs, 4 runs: from 5.5 min (at most 128 atoms, 1 face) to 13 min (at most 128 atoms, 12 faces) on 16 vCPUs, summing to 37 min.", "r²SCAN+rVV10 relaxation in a fixed cell, 7 runs (cell with vacuum): from 57 s (72 atoms, 6 k-points, 10 steps) to 3.1 min (180 atoms, 4 k-points, 7 steps) on 16 vCPUs (AMD EPYC), summing to 12 min.", "r²SCAN+rVV10 single point, 13 runs: from 10 s (36 atoms, 36 k-points) to 2.2 min (180 atoms, 6 k-points, cell with vacuum) on 16 vCPUs (AMD EPYC), summing to 8.6 min.", "r²SCAN+rVV10 single point with band energies, 4 runs: from 9 s (36 atoms, 20 k-points, bands at 1 k-point) to 5.9 min (180 atoms, 6 k-points, bands at 12 k-points, cell with vacuum) on 16 vCPUs (AMD EPYC), summing to 11 min.", "HSE06 single point with band energies (36 atoms, 20 k-points, bands at 3 k-points): 36 s on 16 vCPUs (AMD EPYC).", "HSE06 single point, 3 runs (cell with vacuum): from 53 s (108 atoms, 1 k-point) to 2.1 min (108 atoms, 2 k-points) on 16 vCPUs (AMD EPYC), summing to 4.8 min.", "Together these used 20 vCPU-hours.", "These runs were for 4 cuts of its faces together."]}}